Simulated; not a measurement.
{"formula": "In2Se3", "space_group": "Imm2", "property": "effective masses", "method": {"name": "r²SCAN+rVV10 without spin–orbit coupling or phonons, as the bare bands' conductivity masses, averaged over each edge's carriers at 300 K", "program": "The DFT code and BoltzTraP2 26.3.1"}, "notes": ["A carrier's mass is the harmonic mean over directions.", "The distance to the next band is the least at one k-point, among the states within 0.1 eV of the edge.", "Coordinates of k are in the reciprocal axes of the conventional cell."], "caution": "Some of these results are doubtful; see the notes after them.", "structure": {"cell": {"a": 4.084, "b": 12.31, "c": 5.777}, "sites": [["In", "4d", 0, 0.1584, 0], ["Se", "2a", 0, 0, 0.2767], ["Se", "4d", 0, 0.3473, 0.2102]], "relaxed_in": "r²SCAN+rVV10", "starting_structure": "a guess, made by putting other elements into another crystal's structure, and relaxing or resizing it with learned potentials"}, "values": {"electron_mass_mₑ": 0.14, "electron_masses_by_direction_mₑ": {"along a": 0.13, "along c": 0.15, "along b": 0.16}, "electron_density_of_states_mass_mₑ": 0.14, "effective_density_of_conduction_states_at_300_K_per_cm3": 1.3e+18, "conduction_bottom_at": "Γ", "distance_to_the_next_conduction_band_eV": 2.13, "hole_mass_mₑ": 0.9, "hole_masses_by_direction_mₑ": {"along a": 0.37, "along c": 1.8, "along b": 8.2}, "hole_density_of_states_mass_mₑ": 1.7, "effective_density_of_valence_states_at_300_K_per_cm3": 5.6e+19, "valence_top_at": "zone-boundary point k = (0, 1, 0)", "distance_to_the_next_valence_band_eV": 0.72}, "measured": ["Measured on In2Se3 (phase not stated): electron mass 0.24 m_e."], "ground_state": {"method": "r²SCAN+rVV10", "program": "dft", "energy_above_hull_meV_per_atom": 14, "magnetic_order": "none"}, "notes_on_the_results": {"notes": ["The gap of these bands, 0.63 eV, is well under HSE06's with spin–orbit coupling, 1.13, so a light band's mass is probably too light.", "The remaining notes are on the crystal's structure and ground state.", "The crystal lies 14 meV per atom above another structure of this formula, one built by analogy with a form of In₂S₃, in space group I4_1/amd.", "Another structure of this formula, a measured one (COD 2106380) in space group P6_1, lies 10 meV per atom below the crystal.", "At its size, the gap in r²SCAN+rVV10 is typically 20 to 40% too narrow, by our tests, and can be under half the real one."], "on_the_method": {"known_error": "These bands' gap is far from HSE06's, which our tests don't cover, and a light band's mass can then be off by a factor of two or more."}}, "run_times": {"this_property": ["r²SCAN+rVV10 single point with band energies, 3 runs (5 atoms, 144 k-points): from 7 s (bands at 63 k-points) to 17 s (bands at 143 k-points) on 4 vCPUs (AMD EPYC), summing to 36 s.", "r²SCAN+rVV10 single point with band energies, 3 runs (5 atoms, 144 k-points): from 6 s to 9 s (both of those: bands at 320 k-points) on 16 vCPUs (AMD EPYC), summing to 24 s.", "BoltzTraP2, band interpolation and Boltzmann transport (5 atoms, 2 bands, 489 irreducible k-points): 22 s on 4 vCPUs (Intel Xeon).", "Together these used 10 vCPU-minutes."]}}